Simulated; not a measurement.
{"formula": "Na2MgB4N4H20", "space_group": "I4_1/a", "property": "Seebeck coefficient against doping and temperature", "of": {"carriers": "holes"}, "method": {"name": "Boltzmann equation at a constant relaxation time, on HSE06's bands with spin–orbit coupling, as our own script fitted them to its levels and r²SCAN's", "program": "The DFT code and BoltzTraP2 26.3.1", "known_error": "In our only tests with gaps over 1 eV in r²SCAN, on three oxides and TiCoSb, whose gaps reach 2.2 eV, it fell short of all 14 measured coefficients, typically by a third."}, "notes": ["BoltzTraP2 interpolated the bands from 58 k-points that symmetry leaves distinct, and misses further points near the edges by about 2 meV.", "Each mass is that of one parabolic band with as many holes and the same conductivity or Seebeck coefficient.", "The values without an axis are for grains of all orientations side by side.", "While one sign of carrier conducts, the coefficient depends on how the relaxation time changes with energy, and not on its length. The second set of values has scattering in proportion to the density of states, which in doped crystals missed measurements by more, nearly always falling short, and sometimes had the wrong sign.", "Doping only moves the Fermi level in the static crystal's bands, which is crude at 10²¹ per cm³. Phonon drag and polarons are left out, and whether the crystal can be so doped or so heated isn't calculated.", "The remaining notes are on the crystal's structure and ground state.", "The gap in r²SCAN is typically 20 to 30% too narrow, by our tests."], "caution": "Some of these results are doubtful; see the notes after them.", "structure": {"origin_choice": 2, "cell": {"a": 9.368, "c": 12.299}, "sites": [["Na", "8c", 0, 0, 0], ["Mg", "4b", 0, 0.25, 0.625], ["B", "16f", 0.0444, 0.0049, 0.2288], ["N", "16f", 0.1302, 0.3769, 0.7221], ["H", "16f", -0.0115, 0.4081, 0.2992], ["H", "16f", 0.0675, 0.0831, 0.4646], ["H", "16f", 0.0653, 0.0417, 0.8122], ["H", "16f", 0.1126, 0.0684, 0.158], ["H", "16f", 0.1612, 0.0302, 0.5667]], "relaxed_in": "r²SCAN", "starting_structure": "a measured one from the Crystallography Open Database"}, "values": {"net_doping_per_cm3": [1e+18, 1e+19, 1e+20, 1e+21], "seebeck_coefficient_microvolt_per_K": {"300 K": [761, 563, 364, 167], "600 K": [812, 614, 415, 216], "900 K": [835, 636, 438, 238]}, "seebeck_coefficient_with_scattering_by_density_of_states_microvolt_per_K": {"300 K": [758, 560, 361, 166], "600 K": [816, 618, 420, 222], "900 K": [842, 644, 445, 246]}, "seebeck_coefficient_by_axis_microvolt_per_K": {"a": {"300 K": [757, 559, 360, 162], "600 K": [804, 606, 408, 208], "900 K": [828, 629, 430, 230]}, "c": {"300 K": [848, 649, 452, 259], "600 K": [888, 689, 490, 288], "900 K": [886, 688, 489, 286]}}, "conductivity_over_relaxation_time_1e18_per_ohm_m_s": {"300 K": [0.0043, 0.043, 0.42, 3.8], "600 K": [0.0031, 0.031, 0.31, 2.9], "900 K": [0.0025, 0.025, 0.25, 2.4]}, "conductivity_over_relaxation_time_by_axis_1e18_per_ohm_m_s": {"a": {"300 K": [0.0061, 0.061, 0.61, 5.4], "600 K": [0.0043, 0.043, 0.42, 3.9], "900 K": [0.0033, 0.033, 0.33, 3.1]}, "c": {"300 K": [0.00059, 0.0059, 0.06, 0.64], "600 K": [0.00088, 0.0088, 0.088, 0.93], "900 K": [0.00094, 0.0094, 0.095, 0.97]}}, "fermi_level_below_the_valence_band_top_eV": {"300 K": [-0.19, -0.13, -0.07, 0.0], "600 K": [-0.41, -0.29, -0.17, -0.04], "900 K": [-0.64, -0.47, -0.29, -0.1]}, "conductivity_mass_in_electron_masses": {"300 K": [6.6, 6.6, 6.6, 7.3], "600 K": [9.0, 9.0, 9.0, 9.6], "900 K": [11, 11, 11, 12]}, "seebeck_mass_in_electron_masses": {"300 K": [8.0, 8.0, 7.9, 7.2], "600 K": [5.9, 5.9, 5.9, 5.5], "900 K": [4.7, 4.7, 4.7, 4.4]}, "highest_power_factor_over_relaxation_time_1e10_W_per_m_K2_s": {"300 K": 11, "600 K": 14, "900 K": 13}, "doping_at_that_power_factor_per_cm3": {"300 K": 8e+20, "600 K": 1e+21, "900 K": 1e+21}, "seebeck_coefficient_at_that_power_factor_microvolt_per_K": {"300 K": 186, "600 K": 216, "900 K": 238}, "gap_of_these_bands_eV": 6.52}, "ground_state": {"method": "r²SCAN", "program": "dft", "energy_above_hull_meV_per_atom": 37, "magnetic_order": "none"}, "notes_on_the_results": {"notes": ["The holes are so heavy that they may hop rather than move in bands, which the calculation assumes.", "The bands are r²SCAN's, corrected by a fit to HSE06's own levels at 34 k-points. Near the edges the fit misses a point that is left out of it by about 1 meV, on average.", "The bands have a gap of 6.52 eV, against a gap of 5.60 eV in r²SCAN with spin–orbit coupling.", "Within 0.3 eV of their top, the valence bands have maxima at the zone-boundary point k = (0.5, 0, 0.5) (2 valleys), at the zone-boundary point k = (0, 0, 1) (one valley, 0.04 eV lower), at a point near k = (0, 0, 0.77) (2 valleys, 0.06 eV lower) and at the zone-boundary point k = (0, 0, 1) (one valley, 0.08 eV lower). Here k is in the reciprocal axes of the conventional cell. Valleys with a barrier of under 15 meV between them count as one.", "The highest power factor is sought among the dopings of 10¹⁷ to 10²¹ per cm³ that give the coefficient the carriers' own sign, and leave the Fermi level within 0.5 eV of the gap. At 600 and 900 K it is still rising at one of those limits."]}, "run_times": {"this_property": ["r²SCAN+SOC single point with band energies, 5 runs (62 atoms, 16 k-points): from 12 s (bands at 3 k-points) to 93 s (bands at 71 k-points) on 16 vCPUs (Intel Xeon), summing to 3.0 min.", "Gaussian-process model of a hybrid's correction to the bands, 3 runs: 1 to 2 s each on 4 vCPUs (AMD EPYC), summing to 4 s.", "HSE06+SOC single point with band energies, 3 runs (62 atoms, 2×2×2 k-mesh, light settings): from 80 s to 2.4 min (both of those: bands at 9 k-points) on 32 vCPUs, summing to 6.1 min.", "BoltzTraP2, band interpolation and Boltzmann transport (62 atoms, 17 bands, 58 irreducible k-points): 5 s on 4 vCPUs (AMD EPYC).", "BoltzTraP2, band interpolation and search for valleys (62 atoms, 17 bands, 58 irreducible k-points): 2 s on 4 vCPUs (AMD EPYC).", "Together these used 4.1 vCPU-hours."]}}